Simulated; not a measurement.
{"step": "Zn–O + H₂O → Zn–OH + H–O", "site": "one of the stack's own Zn–O bonds", "place": "0.6 Å into the amorphous SiO₂ from interface 1, amorphous InGaZnO₄ under amorphous SiO₂", "stack": "amorphous SiO₂ on amorphous InGaZnO₄", "series": ["the reactions of one bond (at Zn56–O105, one of the stack's own Zn–O bonds) in a stack of amorphous SiO₂ on amorphous InGaZnO₄, by the reagent"], "model": "The clean cell has 245 atoms and is 11.0 × 11.0 Å in the plane. It repeats 14 Å of amorphous InGaZnO₄ and 12 Å of amorphous SiO₂, with no vacuum. The periodic stack has 14 Å of amorphous InGaZnO₄ and 12 Å of amorphous SiO₂, with two abrupt interfaces and no hydrogen. Both glasses were melted and quenched together, with walls to keep their cations from mixing, on the learned potential NEP89, and then annealed on the learned potential PET-MAD, while a restraint kept the layers from polarising along the normal. This one was chosen from 8 that r²SCAN relaxed, by their energies, gaps, built-in fields and odd coordinations. r²SCAN aged it by keeping whichever of 644 local disturbances lowered it, and relaxed its atoms and its period at a fixed area. The disorder of so small a cell leaves a built-in field of about 0.6 V/nm in the amorphous SiO₂, in r²SCAN. It is one model of many possible local structures.", "method": "Plane-wave PAW DFT in our DFT code, with waves that fade out about a cutoff of 510 eV and end at 561, the one k-point (¼, ¼, ¼) and 0.01 eV of Gaussian smearing. A model of springs sketched routes for this step, with its possible partners and the sides from which they meet. A learned potential followed those, and proposed 2 routes. The meta-GGA r²SCAN took a single point at each one's top, and relaxed the ends of each, with all atoms free in a fixed lattice. It ran a climbing-image nudged elastic band of five inner images on 1 of them. The screened hybrid HSE06 then relaxed that route's ends and band again. The values in the double range-separated hybrid HISS are single points on HSE06's structures. The values in r²SCAN+rVV10 and the GGA RPBE are single points on r²SCAN's structures. The periodic images of each stage's fitted dipole are removed by this study's own model of layered dielectrics. Every functional's start, top and end were solved with a search for lower electronic states. This is one step at one site of one model, and another mechanism can be lower. The energies have no vibrations, tunnelling or temperature.", "known_errors": "Against 10 measured activation energies of H₂'s reaction with dangling bonds and of the H's loss, with zero-point terms, HSE06 was 0.35 eV off on average (16% of their size). That missed our marks, but beat predicting no change between like cases. The others' mean misses were: HISS 0.36 eV (17%), r²SCAN 0.39 eV (18%). At the Si and Ge of a channel, its barriers counted from H₂ in the gas were on average 0.33 eV too low (21%), and its energies to free an H atom 0.48 eV too high (18%). Some of the measured barriers count from H₂ dissolved in the oxide, which could move that first error by 0.1 eV (6%) either way. Those are all in Si, SiGe, SiC or SiO₂, and no other material's, passivant's or step's energy was checked. In 162 cases drawn at random, a wider search from another seed found a top over 0.1 eV lower in r²SCAN for 11, by up to 1.05 eV (65% of its barrier). In 124 cases, VASP's r²SCAN barrier on the same structures differed by 0.01 eV on average (0.9%).", "notes": ["In HSE06 and r²SCAN no part of the molecule ends on the bond's own Zn56.", "The two paths differ in whether Zn56–O105 changes, so some of the functionals' spread may come from that."], "conventions": "The reaction energy is the end's less the start's. Each is this route's own local minimum, with the reactants or the products side by side, and their lowest form can lie well under it. Atoms keep their numbers in the clean stack, but for added ones and the site's own H, which follow those, and z runs across the layers. Each near atom is given in one periodic image, so a bond may cross the cell's edge. An IAO charge is an atom's charge in our DFT code's intrinsic atomic orbitals.", "bonds_in_HSE06": {"broken": ["O246–H248"], "formed": ["Ga1–O246", "Zn52–O246", "O105–H248"]}, "barrier_eV": {"HSE06": 2.12, "HISS": 2.08, "r²SCAN": 1.99, "r²SCAN+rVV10": 1.93, "RPBE": 2.54}, "reverse_barrier_eV": {"HSE06": 0.28, "HISS": 0.32, "r²SCAN": 0.27, "r²SCAN+rVV10": 0.27, "RPBE": 0.18}, "reaction_energy_eV": {"HSE06": 1.83, "HISS": 1.76, "r²SCAN": 1.72, "r²SCAN+rVV10": 1.66, "RPBE": 2.36}, "eV over the neutral site alone and H₂O in the gas": {"start": {"HSE06": -0.16, "HISS": -0.19, "r²SCAN": -0.33, "r²SCAN+rVV10": -0.52, "RPBE": 0.08}, "top": {"HSE06": 1.96, "HISS": 1.89, "r²SCAN": 1.66, "r²SCAN+rVV10": 1.41, "RPBE": 2.62}, "end": {"HSE06": 1.68, "HISS": 1.56, "r²SCAN": 1.4, "r²SCAN+rVV10": 1.14, "RPBE": 2.43}}, "agreement_of_the_functionals": {"spread_of_the_barrier": "0.61 eV, or 29% of HSE06's barrier", "all_give_the_reaction_energy_one_sign": true}, "paths": {"HSE06": {"distance_along_it_angstrom": [0.0, 2.13, 4.12, 6.04, 8.11, 9.8, 11.58], "uncorrected_energy_eV": [0.0, 0.14, 0.27, 0.91, 1.0, 2.12, 1.84], "lengths_angstrom": {"Ga1–O246": [6.76, 5.78, 4.84, 3.92, 2.98, 3.1, 2.04], "Zn52–O246": [6.73, 5.39, 4.13, 3.29, 2.3, 2.2, 1.95], "Zn56–O105": [2.3, 2.26, 2.19, 2.18, 2.26, 2.62, 2.84], "Zn56–O246": [6.06, 4.85, 3.58, 2.68, 2.21, 2.08, 2.37], "O105–H248": [4.5, 3.39, 2.93, 2.19, 2.66, 1.06, 0.97], "O246–H248": [0.96, 0.96, 0.96, 0.96, 0.97, 1.52, 2.91]}}, "r²SCAN": {"distance_along_it_angstrom": [0.0, 2.16, 4.17, 6.16, 8.22, 9.92, 11.61], "uncorrected_energy_eV": [0.0, 0.13, 0.27, 0.96, 0.88, 1.99, 1.73], "lengths_angstrom": {"Ga1–O246": [6.64, 5.65, 4.75, 3.71, 2.92, 3.07, 2.06], "Zn52–O246": [6.63, 5.27, 4.07, 3.17, 2.28, 2.19, 1.96], "Zn56–O105": [2.26, 2.22, 2.15, 2.13, 2.26, 2.62, 2.81], "Zn56–O246": [5.96, 4.66, 3.46, 2.41, 2.21, 2.06, 2.33], "O105–H248": [4.48, 3.36, 2.81, 2.32, 2.65, 1.06, 0.98], "O246–H248": [0.96, 0.96, 0.96, 0.96, 0.98, 1.55, 2.85]}}}, "hydrogen's_vibrations_in_r²SCAN": {"moving_atoms_with_all_others_held": ["H248"], "harmonic_modes_per_cm": {"start": [404, 1145, 3685], "top": [844, 1225, 2108], "end": [445, 1118, 3505]}, "note": "The top's unstable mode needs atoms that are held here, so it isn't among these, and the top's zero-point term keeps a mode too many.", "zero_point_energy_to_add_eV": {"barrier": {"H": -0.066, "D": -0.046}, "reverse_barrier": {"H": -0.055, "D": -0.039}, "reaction_energy": {"H": -0.01, "D": -0.007}}}, "rates": {"about": "Estimates as (kT/h) exp(−barrier/kT), with any zero-point term above, and with no entropy or tunnelling. They are for atoms that already lie as at that end, so the supply of a reactant isn't in them. A barrier under 0.15 eV has none, nor has a path with no top between its ends, or an end that is held or that lies over a dip. The isotope ratio is from the harmonic partition functions of the modes above. An error of 0.1 eV is a factor of 18 at 125 °C, and of 6 at 400 °C.", "forward at 125 °C": {"log10_per_second": {"HSE06": -13.1, "HISS": -12.6, "r²SCAN": -11.4, "r²SCAN+rVV10": -10.7, "RPBE": -18.4}, "spread_in_decades": 7.7, "rate_over_that_with_D_for_every_moving_H": 1.9}, "forward at 400 °C": {"log10_per_second": {"HSE06": -2.2, "HISS": -1.9, "r²SCAN": -1.3, "r²SCAN+rVV10": -0.8, "RPBE": -5.4}, "spread_in_decades": 4.6, "rate_over_that_with_D_for_every_moving_H": 1.5}, "reverse at 125 °C": {"log10_per_second": {"HSE06": 10.1, "HISS": 9.6, "r²SCAN": 10.2, "r²SCAN+rVV10": 10.2}, "spread_in_decades": 0.6, "rate_over_that_with_D_for_every_moving_H": 1.8}, "reverse at 400 °C": {"log10_per_second": {"HSE06": 11.5, "HISS": 11.2, "r²SCAN": 11.5, "r²SCAN+rVV10": 11.5}, "spread_in_decades": 0.3, "rate_over_that_with_D_for_every_moving_H": 1.4}}, "electrons_in_HSE06": {"gap of amorphous InGaZnO₄, eV": 2.62, "start": {"iao_charges": {"O246": -0.8, "H247": 0.4, "H248": 0.39, "Zn56": 1.55, "O105": -0.95}, "localised orbitals over the valence edge of amorphous InGaZnO₄": [{"eV": -0.19, "spin": "both", "filling": 1.0, "largest_shares": {"O246": 0.74}}]}, "top": {"iao_charges": {"O246": -0.99, "H247": 0.37, "H248": 0.4, "Zn56": 1.54, "O105": -0.78}, "localised orbitals over the valence edge of amorphous InGaZnO₄": [{"eV": -0.02, "spin": "both", "filling": 1.0, "largest_shares": {"O246": 0.21, "O127": 0.15, "O202": 0.11, "O194": 0.06}}]}, "end": {"iao_charges": {"O246": -0.95, "H247": 0.38, "H248": 0.45, "Zn56": 1.54, "O105": -0.75}}}, "ends_in_HSE06": {"start": [{"atom": "O246", "bonds_angstrom": {"H247": 0.959, "H248": 0.96}, "bond_angles_degrees": [106.2]}, {"atom": "H247", "bonds_angstrom": {"O246": 0.959}}, {"atom": "H248", "bonds_angstrom": {"O246": 0.96}}, {"atom": "Zn56", "bonds_angstrom": {"O63": 1.958, "O67": 1.976, "O130": 2.014, "O194": 2.045}, "bond_angles_degrees": [77.3, 86.1, 91.7, 107.5, 127.2, 146.6]}, {"atom": "O105", "bonds_angstrom": {"Si174": 1.638, "Si149": 1.661}, "bond_angles_degrees": [136.7]}], "end": [{"atom": "O246", "bonds_angstrom": {"H247": 0.957, "Zn52": 1.954, "Ga1": 2.041}, "bond_angles_degrees": [87.4, 115.7, 120.1]}, {"atom": "H247", "bonds_angstrom": {"O246": 0.957}}, {"atom": "H248", "bonds_angstrom": {"O105": 0.972}}, {"atom": "Zn56", "bonds_angstrom": {"O67": 1.92, "O63": 1.962, "O130": 1.98, "O194": 2.013}, "bond_angles_degrees": [88.0, 89.4, 97.7, 115.5, 121.2, 139.6]}, {"atom": "O105", "bonds_angstrom": {"H248": 0.972, "Si174": 1.754, "Si149": 1.802}, "bond_angles_degrees": [112.2, 116.6, 129.6]}]}, "near_atoms_in_HSE06_angstrom": {"start": {"H248": [0.48, 0.5, 4.1], "O105": [-0.19, -1.04, -0.07], "O246": [-0.43, 0.2, 4.07], "H247": [-0.6, -0.03, 3.15], "Si149": [-1.84, -0.93, 0.12], "Zn56": [-0.35, 0.23, -1.99], "O63": [1.54, 0.7, -1.81], "Si174": [0.91, -2.22, -0.32], "O200": [-2.19, -0.3, 1.57], "O194": [-2.18, 0.13, -1.08], "O116": [2.18, -1.98, 0.62], "O177": [1.52, 2.34, 0.2], "O243": [1.38, -2.18, -1.86], "O107": [-2.5, -2.35, -0.01], "O179": [-0.95, 3.09, 0.96], "Si175": [0.66, 3.33, 1.14], "Zn52": [-0.94, 3.53, -1.76], "O244": [0.24, -3.65, 0.02], "O67": [-1.29, 1.81, -2.71], "O130": [0.13, -0.41, -3.84], "O97": [2.74, -0.67, 2.76], "In36": [2.27, -0.77, -3.17], "Ga1": [-3.1, 1.53, -1.99], "O219": [1.08, 3.09, 2.67], "O109": [-3.46, 2.9, 0.78], "Si148": [-2.34, 3.5, 1.74], "O245": [-2.92, 3.46, -1.84], "Ga14": [-0.92, -1.83, -4.3], "O191": [-3.2, 0.4, 3.8], "Si159": [3.35, -0.28, 4.19], "O215": [2.34, 0.74, 4.95], "Si164": [-2.96, 1.91, 4.39], "O229": [-2.13, 2.1, 5.75]}, "top, those over 0.1 Å from the start": {"H248": [0.0, 0.0, 0.0], "O105": [-0.22, -1.04, 0.03], "O246": [-0.49, 1.39, -0.4], "H247": [-1.18, 1.48, 0.26], "Si149": [-1.99, -1.02, -0.07], "Zn56": [-0.34, 0.35, -2.19], "O63": [1.63, 0.64, -1.73], "O200": [-2.37, -0.18, 1.26], "O194": [-2.28, -0.22, -1.44], "O177": [1.79, 2.45, 0.3], "O107": [-2.41, -2.51, -0.01], "O179": [-0.81, 3.21, 1.27], "Si175": [0.82, 3.35, 1.25], "Zn52": [-0.85, 3.23, -1.53], "O67": [-1.4, 1.76, -2.96], "O130": [0.22, -0.55, -3.83], "Ga1": [-3.09, 1.43, -2.08], "O219": [1.28, 3.04, 2.76], "O109": [-3.3, 2.87, 0.87], "Si148": [-2.26, 3.6, 1.87], "O245": [-2.85, 3.37, -1.76], "Ga14": [-0.92, -1.93, -4.25], "O191": [-3.01, 0.48, 3.68]}, "end, those over 0.1 Å from the start": {"H248": [0.35, -0.3, 0.36], "O105": [-0.1, -1.14, 0.16], "O246": [-1.36, 1.79, -0.71], "H247": [-1.51, 1.95, 0.22], "Si149": [-1.89, -1.06, -0.06], "Zn56": [-0.38, 0.3, -2.27], "O63": [1.48, 0.57, -1.73], "Si174": [1.03, -2.41, -0.28], "O200": [-2.31, -0.17, 1.21], "O194": [-2.1, -0.44, -1.52], "O116": [2.27, -2.06, 0.66], "O177": [1.46, 2.21, 0.25], "O243": [1.4, -2.27, -1.81], "O107": [-2.3, -2.56, 0.05], "O179": [-0.84, 3.08, 1.49], "Si175": [0.76, 3.25, 1.26], "Zn52": [-0.92, 3.37, -1.77], "O244": [0.3, -3.77, 0.09], "O67": [-1.38, 1.7, -3.12], "O130": [0.29, -0.58, -3.91], "O97": [2.64, -0.71, 2.81], "Ga1": [-2.94, 1.49, -1.97], "O219": [1.42, 2.98, 2.7], "O109": [-3.31, 3.01, 0.88], "Si148": [-2.29, 3.64, 1.95], "O245": [-2.91, 3.47, -2.08], "O191": [-2.93, 0.51, 3.66], "Si159": [3.21, -0.31, 4.25], "O229": [-2.18, 2.04, 5.8]}}, "run_times": ["r²SCAN relaxation in our DFT code (245 atoms): 102 s on 16 vCPUs (AMD EPYC).", "r²SCAN single point with a search for lower states in our DFT code, 4 runs (245 to 248 atoms): 126 to 677 s each on 16 vCPUs (AMD EPYC, Intel Xeon).", "sketches of the reaction's routes from a model of springs: 4 s on 2 vCPUs (AMD EPYC).", "searches for saddles and their ends with a learned potential, and not DFT (248 atoms): 55 s on one shared H100.", "r²SCAN single point in our DFT code, 2 runs (248 atoms): 64 to 68 s each on 16 vCPUs (AMD EPYC, Intel Xeon).", "r²SCAN relaxation of a reaction's end in our DFT code, 4 runs (248 atoms): 131 to 322 s each on 16 vCPUs (AMD EPYC, Intel Xeon).", "r²SCAN elastic band in our DFT code (248 atoms): 1,882 s on 16 vCPUs (Intel Xeon).", "HSE06 relaxation in our DFT code (245 atoms): 22 s on one H200.", "HSE06 single point with a search for lower states in our DFT code, 4 runs (245 to 248 atoms): 34 to 42 s each on one H200.", "HSE06 relaxation of a reaction's end in our DFT code, 2 runs (248 atoms): 19 to 20 s each on one H200.", "HSE06 elastic band in our DFT code (248 atoms): 122 s on one H200.", "HISS single point with a search for lower states in our DFT code, 4 runs (245 to 248 atoms): 51 to 73 s each on one H200.", "RPBE single point with a search for lower states in our DFT code, 4 runs (245 to 248 atoms): 87 to 333 s each on 16 vCPUs (AMD EPYC, Intel Xeon).", "r²SCAN+rVV10 single point with a search for lower states in our DFT code, 4 runs (245 to 248 atoms): 108 to 301 s each on 16 vCPUs (AMD EPYC, Intel Xeon).", "r²SCAN displacements of hydrogen in our DFT code, 3 runs (248 atoms): 150 to 308 s each on 16 vCPUs (AMD EPYC, Intel Xeon)."]}